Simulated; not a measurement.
{"material": "5 layers of BN, stacked as Ab Bc Cb Ba Ac", "series": ["5 layers of BN: the stacking changes"], "method": "Plane-wave PAW DFT in VASP, with static nuclei and a dipole correction, for a free-standing stack. It's relaxed in r²SCAN+rVV10 at 550 eV and 15×15 k-points, and again in each of rev-vdW-DF2, optB86b-vdW and LDA, on that method's own lattice. The lattice is the lone layer's. HSE06-D3(BJ) gives single points on the r²SCAN+rVV10 structures, at 450 eV and 12×12 k-points. Levels are generalised Kohn–Sham ones, on the mesh and the lines of symmetry, or for HSE06 on its mesh and at the main method's edges and valleys. Spin–orbit coupling is left out unless it's named, and starts with spin were tried in r²SCAN+rVV10. Each layer's type of structure is assumed, and it may never have been made in that form. The stacking is chosen, and keeps its threefold symmetry. It needn't be the lowest. The FFT grids are set by hand, so that compared runs share them, and VASP warns wherever one is under its accurate size.", "definitions": "A stacking's letters are its planes' sites from the bottom, with capitals for the anions and a space between layers. Two layers are parallel if the sites run the same way from the first plane of each to its second. The binding energy is against the layers alone on the same lattice, per area of one interface, and a spacing is between the facing planes of atoms. The potential's step is the electrostatic potential in the vacuum above less that below, and so is positive where the dipole points up. An electron's vacuum level is that much higher below than above. The polarisation is the dipole per area, which is ε₀ times the step. The moved electrons are those that cross the middle of a gap as the layers are put together.", "known_errors": ["Against measurements, r²SCAN+rVV10's mean absolute error, as a share of their mean, is 16% for the steps of BN's and four dichalcogenides' parallel stacks of 2 to 6 layers (chiefly Wang et al., arXiv:2108.07659, and Cao et al., arXiv:2407.20303; 14 values, mostly too low; 18% in changes between like cases, with 13 of 16 the right way; mark met); 0.3% for hexagonal layers' lattice constants, against their bulk crystals' (11 values, mostly too high; 2.2% in changes between like cases, with 53 of 53 the right way; mark met); 1.6% for the distances between layers' middles, against their bulk crystals' (13 values, mostly too high; 3.4% in changes between like cases, with 67 of 67 the right way; mark met). The marks are our own, and were set beforehand.", "r²SCAN+rVV10's steps are 10% off measured ones in bilayers and 20% in thicker stacks, for BN and dichalcogenides. It puts MoS₂'s above those of WS₂, MoSe₂ and WSe₂, where the one study of all four puts it lowest.", "The LDA has no long-range dispersion. Its binding energies in an early sample of bilayers differ from r²SCAN+rVV10's by 34% (144 cases, mostly below, and 50% at worst).", "Band edges and gaps weren't checked against measurements. These methods' gaps, HSE06's included, are usually under a free layer's quasiparticle gap."], "layers": [{"layer": "BN", "structure": "a flat honeycomb", "r²SCAN+rVV10": {"own_lattice_constant_A": 2.498, "strain_percent": 0.0, "size_of_its_own_step_V": 0.0}}], "each_layer_against_the_one_below": ["parallel", "antiparallel", "parallel", "parallel"], "lattice_constant_A": {"r²SCAN+rVV10": 2.498, "rev-vdW-DF2": 2.509, "optB86b-vdW": 2.51, "LDA": 2.489}, "binding_energy_meV_per_A2": {"r²SCAN+rVV10": 21.48, "LDA": 10.22}, "spacings_from_the_bottom_A": {"r²SCAN+rVV10": [3.278, 3.273, 3.261, 3.277], "rev-vdW-DF2": [3.273, 3.275, 3.259, 3.272], "optB86b-vdW": [3.259, 3.263, 3.247, 3.258], "LDA": [3.229, 3.254, 3.228, 3.228]}, "potential's_step_mV": {"r²SCAN+rVV10": 364.8, "rev-vdW-DF2": 417.8, "optB86b-vdW": 432.6, "LDA": 448.8, "HSE06-D3(BJ)": 346.3}, "methods_agree_on_its_sign": "yes", "polarisation_pC_per_m": {"r²SCAN+rVV10": 3.23, "rev-vdW-DF2": 3.699, "optB86b-vdW": 3.83, "LDA": 3.974, "HSE06-D3(BJ)": 3.066}, "rise_of_the_mean_potential_at_the_atoms_from_each_layer_to_the_next_mV": {"r²SCAN+rVV10": [142.4, 6.4, 119.5, 93.9], "rev-vdW-DF2": [161.0, 8.0, 136.9, 108.0], "rev-vdW-DF2 with spin–orbit coupling": [160.9, 8.1, 136.9, 108.0], "optB86b-vdW": [161.1, 8.0, 141.6, 117.9], "LDA": [161.0, 6.9, 145.6, 131.2], "HSE06": [132.3, 5.3, 114.7, 91.3]}, "electrons_moved_up_across_each_gap_1e12_per_cm2": {"r²SCAN+rVV10": [-3.29, 0.01, -3.22, -2.94]}, "gap_eV": {"r²SCAN+rVV10": 4.668, "rev-vdW-DF2": 4.018, "rev-vdW-DF2 with spin–orbit coupling": 4.018, "optB86b-vdW": 4.024, "LDA": 3.881, "HSE06": 5.41}, "valence_and_conduction_edges_against_the_vacuum_above_eV": {"r²SCAN+rVV10": [-5.729, -1.061], "rev-vdW-DF2": [-5.62, -1.603], "rev-vdW-DF2 with spin–orbit coupling": [-5.621, -1.603], "optB86b-vdW": [-5.575, -1.551], "LDA": [-5.688, -1.807], "HSE06": [-6.277, -0.867]}, "their_places": {"r²SCAN+rVV10": ["K, with 100%, 0%, 0%, 0% and 0% on the layers from the bottom", "M, with 3%, 12%, 27%, 33% and 25% on the layers from the bottom"], "rev-vdW-DF2 with spin–orbit coupling": ["K, with 100%, 0%, 0%, 0% and 0% on the layers from the bottom", "M, with 2%, 10%, 25%, 33% and 30% on the layers from the bottom"], "HSE06": ["K, with 100%, 0%, 0%, 0% and 0% on the layers from the bottom", "M, with 3%, 12%, 28%, 32% and 25% on the layers from the bottom"]}, "r²SCAN+rVV10_structure": {"cell_A": [[2.1632, -1.2489, 0.0], [2.1632, 1.2489, 0.0], [0.0, 0.0, 27.0]], "fractional_positions": {"N": "0.0000 0.0000 0.2575; 0.3333 0.3333 0.3789; 0.6667 0.6667 0.5002; 0.3333 0.3333 0.6210; 0.0000 0.0000 0.7424", "B": "0.3333 0.3333 0.2576; 0.6667 0.6667 0.3790; 0.3333 0.3333 0.5002; 0.0000 0.0000 0.6210; 0.6667 0.6667 0.7423"}}, "run_times": ["r²SCAN+rVV10 relaxation in VASP, 3 runs (2 atoms): 38 to 86 s each on 8 vCPUs (AMD EPYC).", "r²SCAN+rVV10 relaxation in VASP (10 atoms): 577 s on 16 vCPUs (AMD EPYC).", "r²SCAN+rVV10 single point and bands in VASP (10 atoms): 169 s on 32 vCPUs (Intel Xeon).", "rev-vdW-DF2 relaxation in VASP, 3 runs (2 to 10 atoms): 40 to 288 s each on 8 vCPUs (AMD EPYC).", "rev-vdW-DF2 single point and bands in VASP (10 atoms): 96 s on 16 vCPUs (AMD EPYC).", "rev-vdW-DF2 single point and bands with spin–orbit coupling in VASP (10 atoms): 317 s on 32 vCPUs (AMD EPYC).", "optB86b-vdW relaxation in VASP, 3 runs (2 to 10 atoms): 53 to 516 s each on 8 vCPUs (AMD EPYC).", "optB86b-vdW single point and bands in VASP (10 atoms): 126 s on 16 vCPUs (AMD EPYC).", "LDA relaxation in VASP, 3 runs (2 to 10 atoms): 17 to 375 s each on 8 vCPUs (AMD EPYC).", "LDA single point and bands in VASP (10 atoms): 60 s on 16 vCPUs (Intel Xeon).", "r²SCAN+rVV10 single points with spin in VASP (10 atoms): 441 s on 16 vCPUs (AMD EPYC).", "r²SCAN+rVV10 single points of the layers, together and alone, in VASP (10 atoms): 335 s on 16 vCPUs (AMD EPYC).", "HSE06-D3(BJ) single point in VASP (10 atoms): 1,012 s on 32 vCPUs (AMD EPYC)."]}